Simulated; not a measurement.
{"formula": "AgBi5Se8", "space_group": "F-43m", "property": "orbital make-up of the electronic states", "method": {"name": "r²SCAN+rVV10, with Löwdin's projections of the states", "program": "our DFT code", "known_error": "In our tests on 61 crystals, our DFT code and VASP agreed within 0.05 eV on a centre and 1 point on a share nine times in ten, but another choice of orbitals often changes a share by 10 to 60% of itself, and typically moves a centre by 0.1 eV, or by 0.3 for an early metal's d and 0.7 for a metal's p."}, "notes": ["Our DFT code projects the states on free atoms' orbitals, made orthogonal by Löwdin's method, and our own script averages over energy, so counts and shares are approximate.", "A shell's centre is the mean energy of the middle 80% of its filled states, over all its element's atoms, and its marks are the means around their 10% and 90% points. Its count includes its share of the bonds, so a formally empty shell has one too.", "Energies are from the valence-band top, and states are counted down to −12 eV, or −17 for Bi 6s, Bi 6p and Se 4p. A shell may have gaps between its marks, so its centre is a mean and needn't be a level. Weight in a distant band can pull a mark far out, and the centre too.", "The shares of the highest filled and the lowest empty state are means over any states that are degenerate with them. Those within 0.3 eV can differ, since a flatter band nearby can outweigh that state.", "The rest of the states lies in shells that aren't named, such as most elements' outer s, or in no orbital, as between the atoms. Most metals' empty p shells aren't projected on, so their neighbours' counts and shares take in part of that weight.", "These states are calculated without spin–orbit coupling, which would split Bi 6p and Se 4p.", "The remaining notes are on the crystal's structure and ground state.", "r²SCAN+rVV10 puts Cu's and Ag's filled d levels too high, so such a compound's gap is typically 0.6 to 1.1 eV too narrow, and can close.", "With spin–orbit coupling a gap in r²SCAN+rVV10 is usually too narrow, so it needn't be nearer the real one than the gap without."], "values": {"filled_shells": {"Ag 4d": {"electrons_per_atom": 9.9, "centre_eV": -3.11, "lower_mark_eV": -4.0, "upper_mark_eV": -1.4}, "Bi 6s": {"electrons_per_atom": 2.0, "centre_eV": -10.15, "lower_mark_eV": -13.5, "upper_mark_eV": -3.3}, "Bi 6p": {"electrons_per_atom": 2.3, "centre_eV": null, "lower_mark_eV": null, "upper_mark_eV": -1.7}, "Se 4p": {"electrons_per_atom": 4.6, "centre_eV": -2.13, "lower_mark_eV": -4.7, "upper_mark_eV": -0.4}}, "shares_within_0.3_eV_of_the_valence_band_top_percent": {"Se 4p": 80, "Bi 6s": 12, "Ag 4d": 3, "Bi 6p": 2, "the rest": 2}, "shares_within_0.3_eV_of_the_conduction_band_bottom_percent": {"Bi 6p": 62, "Se 4p": 16, "Bi 6s": 1, "the rest": 20}, "shares_of_the_highest_filled_state_percent": {"Se 4p": 81, "Bi 6s": 12, "Bi 6p": 3, "Ag 4d": 2, "the rest": 2}, "shares_of_the_lowest_empty_state_percent": {"Bi 6p": 61, "Se 4p": 8, "the rest": 30}}, "structure": {"cell": {"a": 12.026}, "sites": [["Ag", "4a", 0, 0, 0], ["Bi", "4c", 0.25, 0.25, 0.25], ["Bi", "16e", 0.6299, 0.6299, 0.6299], ["Se", "16e", 0.3832, 0.3832, 0.3832], ["Se", "16e", 0.8711, 0.8711, 0.8711]], "relaxed_in": "r²SCAN+rVV10", "starting_structure": "a calculated one from the Alexandria database"}, "ground_state": {"method": "r²SCAN+rVV10", "program": "our DFT code", "energy_above_hull_meV_per_atom": 69, "magnetic_order": "none"}, "notes_on_the_results": {"notes": ["Part of Bi 6p lies far down, among the s bands, which pull its lower mark down to −10.7 eV, and can pull its centre too, which comes out at −3.79 eV, so neither is given as a value."]}, "run_times": {"this_property": ["Our DFT code, r²SCAN+rVV10 single point with density of states (14 atoms, 4×4×4 k-mesh, 8×8×8 k-mesh for the density of states): 29 s on 16 vCPUs (AMD EPYC)."]}}